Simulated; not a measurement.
{"property": "hyperfine couplings of a paramagnetic defect, as ESR and ENDOR would see them", "host": "α-quartz SiO₂", "formula": "SiO2", "defect": "C on a site of Si next to an interstitial H", "symbol": "C_Si–H_i", "charge": 0, "spin_S": "1/2", "method": "Every coupling is calculated by DFT, and not measured, in the plane-wave PAW program VASP 6.6.1 (a patched build), with the tensors as in Szász, Hornos, Marsman and Gali (Phys. Rev. B 88, 075202). Each is under its method's name: the screened hybrid HSE06; DD-PBE0, an unscreened hybrid with a share of 1/ε∞ = 0.417 of exact exchange (with ε∞ from r²SCAN in our DFT code); the meta-GGA r²SCAN; or the GGA PBEsol. With less exact exchange a trapped carrier tends to spread further. The cell has 144 sites, on r²SCAN's lattice from our DFT code, with the Γ point alone, a cutoff of 400 eV and the PAW files C, H, O and Si_GW. The starting structure and the spin came from an earlier search over sites, shapes and spins, in r²SCAN and HSE06 in our DFT code. HSE06 relaxed it at that spin, aiming at forces under 0.05 eV/Å. Each method was then made self-consistent at that one structure and spin, from HSE06's orbitals. The contact term includes VASP's perturbative term for the core's polarisation at C and O, which VASP finds with a GGA's potential in every method. It leaves out the frozen core's polarisation at Si. The calculation is scalar-relativistic, with no spin–orbit coupling, and so has no g shift and no orbital term. It has no vibrations either. Nuclear spins, moments and abundances are from EasySpin's table, after Stone (IAEA INDC(NDS)-0658 and 0650).", "lab_check": "For nuclei other than transition-metal guests' own, the method passed its check against 73 measured couplings of 45 centres: HSE06's median error in a coupling's size was 7%, with 65 within 30%. DD-PBE0's was 7%, r²SCAN's 10% and PBEsol's 19%. HSE06's median error in 16 measured quadrupole couplings' sizes was 8%, and 58 of 71 centres had the point group of their source's model. Signs weren't checked, and many of the measured values were read from abstracts or from others' tables. Another 8 measured centres have no finished calculation.", "known_error": "In tests in HSE06 on a few centres, the largest coupling of the atom with the most spin changed by up to 7% in a cell twice as large (5 centres, in SiC, AlN, Si₃N₄ and HfO₂), by up to 3% with a higher cutoff and finer grids (9 centres), and by under 1% when relaxed further (10). In the first two of those tests, weaker couplings changed by up to 11% and 6%. All of those were at the Γ point. For five more centres in smaller cells of InGaZnO₄, In₂O₃ and ZnO, three of them at a mean-value point, the higher cutoff and finer grids changed none by over 4%. In narrower gaps the spin reaches further, and the errors are larger: for Se⁺ in Si, in PBEsol, 512 sites on a mesh changed the nearest Si's coupling by about 20%, and a weaker one by over a factor of two. Each PAW file was tested on a few small radicals or free ions, against all-electron X2C in PySCF in the same functional, with the coupling's operator by our own code. Each isotope below has VASP's error in a for the worst test with s-like spin, and for the worst with pure p or d spin, whose a comes from polarisation alone, where there was such a test. Those errors are percentages of the all-electron HSE06 value, and a positive one lies on the side away from zero. With p or d spin, much of r²SCAN's and PBEsol's difference from HSE06 in a is this error in the core's treatment, so b and the atoms' spins compare the functionals more fairly. The field gradients weren't tested in that way. Quadrupole couplings of B, Zn, Ga, Ge and In may be somewhat off. Searching 61 defects again, with three times the random moves, found a lower state at 7 of their 183 stable charges (4%).", "definitions": "Couplings are for H = S·A·I, with the state's whole spin S, and include the sign of the isotope's magnetic moment. The isotropic part a is the contact term. The axial part b is half of the dipolar principal value of largest size, so an axial tensor has a + 2b along its axis and a − b across it. At g = 2, 28.0 MHz splits a line by 1 mT. Vzz is the electric field gradient's principal value of largest size, and η is |Vxx − Vyy|/|Vzz|. In the methods other than HSE06, b and Vzz are from the principal values whose axes lie nearest to HSE06's. An atom's spin is the net spin, in electrons, of all the space that is nearer to it than to any other atom, so a vacancy's is shared among its neighbours. The parts by angular momentum are those within its PAW sphere, which misses much of a diffuse orbital and can take in some of a neighbour's. Places are in Å from the defect's middle. They and the axes are in the Cartesian frame of the primitive cell below. A small v is a vacancy.", "notes": ["In the search this charge was never the lowest, at any Fermi level in the gap, so it would be seen only out of equilibrium, as after light or irradiation."], "structure_in_HSE06": {"in_words": "One H lies between the sites, with 1 O at 0.96 Å. One C lies between the sites, with 3 O at 1.33 to 1.38 Å. A 4-fold site of Si is empty, 1.47 Å from the H and 1.09 Å from the C. Those two atoms are 2.52 Å apart.", "atoms_as_element_x_y_z_spin": ["H 0.94 0.71 0.60 0.01", "C -0.94 -0.52 -0.53 0.67", "O 1.74 0.17 0.50 0.00", "O -0.12 -1.35 -1.18 0.09", "O -1.08 -0.78 0.80 0.09", "O -0.68 0.81 -0.78 0.08"]}, "spin_on_all_atoms_by_element": {"HSE06": {"C": 0.67, "H": 0.01, "O": 0.3, "Si": 0.02}, "DD-PBE0": {"C": 0.69, "H": 0.0, "O": 0.28, "Si": 0.02}, "r²SCAN": {"C": 0.68, "H": 0.01, "O": 0.29, "Si": 0.02}, "PBEsol": {"C": 0.63, "H": 0.01, "O": 0.33, "Si": 0.03}}, "isotopes": {"¹³C": {"I": "1/2", "γ/2π_MHz/T": 10.708, "natural_abundance_percent": 1.07, "tests_on_radicals": {"with s-like spin": {"all_electron_a_in_HSE06_MHz": 288, "VASP's_error_percent": {"HSE06": 1, "r²SCAN": 9, "PBEsol": 5}}, "with pure p spin": {"all_electron_a_in_HSE06_MHz": 83.2, "VASP's_error_percent": {"HSE06": 5, "r²SCAN": 40, "PBEsol": 19}}, "VASP's_error_in_b_in_HSE06_percent": 3}}, "¹H": {"I": "1/2", "γ/2π_MHz/T": 42.577, "natural_abundance_percent": 99.9885, "tests_on_radicals": {"with s-like spin": {"all_electron_a_in_HSE06_MHz": 1440, "VASP's_error_percent": {"HSE06": 0, "r²SCAN": 1, "PBEsol": 0}}}}, "¹⁷O": {"I": "5/2", "γ/2π_MHz/T": -5.774, "Q_barn": -0.0256, "natural_abundance_percent": 0.038, "tests_on_radicals": {"with s-like spin": {"all_electron_a_in_HSE06_MHz": -275, "VASP's_error_percent": {"HSE06": 3, "r²SCAN": 15, "PBEsol": 6}}, "with pure p spin": {"all_electron_a_in_HSE06_MHz": -58.8, "VASP's_error_percent": {"HSE06": 5, "r²SCAN": 69, "PBEsol": 19}}, "VASP's_error_in_b_in_HSE06_percent": 2}}, "²⁹Si": {"I": "1/2", "γ/2π_MHz/T": -8.465, "natural_abundance_percent": 4.6832, "tests_on_radicals": {"with s-like spin": {"all_electron_a_in_HSE06_MHz": -416, "VASP's_error_percent": {"HSE06": 1, "r²SCAN": -5, "PBEsol": 2}}, "with pure p spin": {"all_electron_a_in_HSE06_MHz": -145, "VASP's_error_percent": {"HSE06": 3, "r²SCAN": -15, "PBEsol": 8}}, "VASP's_error_in_b_in_HSE06_percent": -1}}}, "about_the_shells": "No symmetry was imposed on the runs. The approximate point group has those of the crystal's operations that keep the nearby atoms within 0.07 Å (0.2 Å in a flexible network, if its bonds match), and the main spins and their couplings within 15%, in HSE06 or on a mesh if one was run. Spins and tensors are averaged over it, since the supercell and its k-point often have less symmetry than the defect. Where they split like nuclei by more than that, the group found is too low. A shell is the nuclei of one element that lie about as far from the defect's middle and whose principal values match within about 5% of the largest, by symmetry or by chance. Its values are their mean, and its place, neighbours and axis are those of one of them. Only the defect's own atoms, those with the most spin and the most strongly coupled are given, and none that lies nearly as close to the defect's image in the next cell. The values are for one frozen structure, whose spin can be gathered on fewer atoms than ESR finds. A real centre that hops or tunnels between like distortions shows their average, and one on another of the host's sites may differ.", "approximate_point_group": "C1", "shells": [{"nucleus": "¹³C", "count": 1, "role": "the defect's own and the one with the most spin in HSE06", "place_Å": "-0.94 -0.52 -0.53", "neighbours": "3 O at 1.33 to 1.38 Å", "spin_on_each_atom": {"HSE06": 0.671, "DD-PBE0": 0.691, "r²SCAN": 0.675, "PBEsol": 0.629}, "spin_in_its_sphere_in_HSE06": {"s": 0.073, "p": 0.348}, "isotropic_a_MHz": {"HSE06": 478, "DD-PBE0": 501, "r²SCAN": 529, "PBEsol": 427}, "core's_part_of_a_in_HSE06_MHz": -72.0, "axial_b_MHz": {"HSE06": 71.0, "DD-PBE0": 73.3, "r²SCAN": 73.2, "PBEsol": 64.7}, "principal_values_in_HSE06_MHz": [620, 407, 407], "axis_of_b_in_HSE06": "0.89 0.17 0.42"}, {"nucleus": "¹H", "count": 1, "role": "the defect's own", "place_Å": "0.94 0.71 0.60", "from_the_nearest_atom_with_the_most_spin_Å": 2.52, "neighbours": "1 O at 0.96 Å", "spin_on_each_atom": {"HSE06": 0.005, "DD-PBE0": 0.004, "r²SCAN": 0.006, "PBEsol": 0.008}, "isotropic_a_MHz": {"HSE06": -0.15, "DD-PBE0": -0.24, "r²SCAN": -0.09, "PBEsol": 0.12}, "axial_b_MHz": {"HSE06": 2.68, "DD-PBE0": 2.76, "r²SCAN": 2.67, "PBEsol": 2.5}, "principal_values_in_HSE06_MHz": [5.21, -3.32, -2.35], "axis_of_b_in_HSE06": "0.79 0.38 0.48"}, {"nucleus": "¹⁷O", "count": 1, "place_Å": "-0.12 -1.35 -1.18", "from_the_nearest_atom_with_the_most_spin_Å": 1.33, "neighbours": "1 C at 1.33 Å and 1 Si at 1.60 Å", "spin_on_each_atom": {"HSE06": 0.091, "DD-PBE0": 0.087, "r²SCAN": 0.087, "PBEsol": 0.099}, "spin_in_its_sphere_in_HSE06": {"s": 0.006, "p": 0.058}, "isotropic_a_MHz": {"HSE06": -58.2, "DD-PBE0": -58.6, "r²SCAN": -67.1, "PBEsol": -56.6}, "core's_part_of_a_in_HSE06_MHz": 10.3, "axial_b_MHz": {"HSE06": -15.4, "DD-PBE0": -15.2, "r²SCAN": -15.2, "PBEsol": -15.4}, "principal_values_in_HSE06_MHz": [-88.9, -43.3, -42.4], "axis_of_b_in_HSE06": "0.93 0.09 0.35", "quadrupole_coupling_eQVzz/h_MHz": {"HSE06": -10.3, "DD-PBE0": -10.5, "r²SCAN": -10.2, "PBEsol": -9.79}, "η_in_HSE06": 0.16}, {"nucleus": "¹⁷O", "count": 1, "place_Å": "-1.08 -0.78 0.80", "from_the_nearest_atom_with_the_most_spin_Å": 1.37, "neighbours": "1 C at 1.37 Å and 1 Si at 1.65 Å", "spin_on_each_atom": {"HSE06": 0.086, "DD-PBE0": 0.083, "r²SCAN": 0.084, "PBEsol": 0.092}, "spin_in_its_sphere_in_HSE06": {"s": 0.001, "p": 0.061}, "isotropic_a_MHz": {"HSE06": -10.4, "DD-PBE0": -11.6, "r²SCAN": -17.6, "PBEsol": -7.82}, "core's_part_of_a_in_HSE06_MHz": 11.9, "axial_b_MHz": {"HSE06": -16.7, "DD-PBE0": -16.7, "r²SCAN": -16.8, "PBEsol": -16.3}, "principal_values_in_HSE06_MHz": [-43.8, 6.76, 5.85], "axis_of_b_in_HSE06": "0.72 0.16 0.68", "quadrupole_coupling_eQVzz/h_MHz": {"HSE06": -9.18, "DD-PBE0": -9.36, "r²SCAN": -9.09, "PBEsol": -8.71}, "η_in_HSE06": 0.46}, {"nucleus": "¹⁷O", "count": 1, "place_Å": "-0.68 0.81 -0.78", "from_the_nearest_atom_with_the_most_spin_Å": 1.38, "neighbours": "1 C at 1.38 Å and 1 Si at 1.65 Å", "spin_on_each_atom": {"HSE06": 0.083, "DD-PBE0": 0.08, "r²SCAN": 0.081, "PBEsol": 0.086}, "spin_in_its_sphere_in_HSE06": {"s": 0.002, "p": 0.059}, "isotropic_a_MHz": {"HSE06": -11.4, "DD-PBE0": -12.1, "r²SCAN": -19.3, "PBEsol": -10.1}, "core's_part_of_a_in_HSE06_MHz": 11.5, "axial_b_MHz": {"HSE06": -16.0, "DD-PBE0": -16.1, "r²SCAN": -16.2, "PBEsol": -15.5}, "principal_values_in_HSE06_MHz": [-43.5, 4.98, 4.35], "axis_of_b_in_HSE06": "0.83 0.52 0.20", "quadrupole_coupling_eQVzz/h_MHz": {"HSE06": -9.09, "DD-PBE0": -9.26, "r²SCAN": -8.98, "PBEsol": -8.63}, "η_in_HSE06": 0.55}, {"nucleus": "²⁹Si", "count": 1, "place_Å": "0.91 -2.41 -1.80", "from_the_nearest_atom_with_the_most_spin_Å": 2.93, "neighbours": "4 O at 1.60 to 1.61 Å", "spin_on_each_atom": {"HSE06": 0.014, "DD-PBE0": 0.012, "r²SCAN": 0.014, "PBEsol": 0.017}, "spin_in_its_sphere_in_HSE06": {"s": 0.002, "p": 0.004, "d": 0.005}, "isotropic_a_MHz": {"HSE06": -14.4, "DD-PBE0": -12.0, "r²SCAN": -16.4, "PBEsol": -18.7}, "axial_b_MHz": {"HSE06": -2.28, "DD-PBE0": -2.14, "r²SCAN": -2.4, "PBEsol": -2.54}, "principal_values_in_HSE06_MHz": [-18.9, -12.2, -11.9], "axis_of_b_in_HSE06": "0.05 0.75 0.66"}, {"nucleus": "²⁹Si", "count": 1, "place_Å": "-1.50 1.71 -1.88", "from_the_nearest_atom_with_the_most_spin_Å": 2.67, "neighbours": "4 O at 1.60 to 1.65 Å", "spin_on_each_atom": {"HSE06": 0.004, "DD-PBE0": 0.003, "r²SCAN": 0.004, "PBEsol": 0.005}, "spin_in_its_sphere_in_HSE06": {"s": 0.002, "p": 0.002, "d": 0.001}, "isotropic_a_MHz": {"HSE06": -15.1, "DD-PBE0": -14.0, "r²SCAN": -14.7, "PBEsol": -16.5}, "axial_b_MHz": {"HSE06": -1.89, "DD-PBE0": -1.83, "r²SCAN": -1.88, "PBEsol": -2.01}, "principal_values_in_HSE06_MHz": [-18.9, -13.3, -13.1], "axis_of_b_in_HSE06": "-0.05 0.85 -0.53"}, {"nucleus": "²⁹Si", "count": 1, "place_Å": "-2.46 -0.49 1.64", "from_the_nearest_atom_with_the_most_spin_Å": 2.66, "neighbours": "4 O at 1.61 to 1.65 Å", "spin_on_each_atom": {"HSE06": 0.004, "DD-PBE0": 0.003, "r²SCAN": 0.004, "PBEsol": 0.005}, "spin_in_its_sphere_in_HSE06": {"s": 0.001, "p": 0.002, "d": 0.001}, "isotropic_a_MHz": {"HSE06": -10.5, "DD-PBE0": -9.39, "r²SCAN": -10.0, "PBEsol": -12.0}, "axial_b_MHz": {"HSE06": -1.72, "DD-PBE0": -1.66, "r²SCAN": -1.73, "PBEsol": -1.85}, "principal_values_in_HSE06_MHz": [-13.9, -8.86, -8.66], "axis_of_b_in_HSE06": "-0.38 0.24 0.89"}], "agreement_between_methods": {"about": "Each is against HSE06. The overlap is 1 − Σ|s − s′|/Σ(|s| + |s′|) over all atoms, and is 1 where their spins are the same. The counts and the mean are over the shells above that have a principal value of 5 MHz or more in HSE06, and the mean is of the changes' sizes, in the principal value whose axis lies nearest to that of HSE06's largest.", "DD-PBE0": {"overlap_of_the_atoms'_spins": 0.98, "shells_with_the_same_sign_of_a": "8 of 8", "same_strongest_shell": true, "mean_change_in_the_largest_principal_value_percent": 5}, "r²SCAN": {"overlap_of_the_atoms'_spins": 0.99, "shells_with_the_same_sign_of_a": "8 of 8", "same_strongest_shell": true, "mean_change_in_the_largest_principal_value_percent": 9}, "PBEsol": {"overlap_of_the_atoms'_spins": 0.96, "shells_with_the_same_sign_of_a": "7 of 8", "same_strongest_shell": true, "mean_change_in_the_largest_principal_value_percent": 9}}, "host_crystal": {"space_group": "P3_221", "primitive_cell_Å": ["4.9192 0.0000 0.0000", "-2.4596 4.2602 0.0000", "0.0000 0.0000 5.4160"], "supercell_matrix": [[-2, 1, 0], [-2, -3, 0], [2, 1, 2]], "nearest_image_Å": 13}, "run_times": ["a rough start in PBEsol or PBEsol+U, an HSE06 relaxation, and the couplings in HSE06 and then in the three other methods, in VASP (145 atoms): 7,699 s on 16 vCPUs (AMD EPYC)."]}